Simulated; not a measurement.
{"film": "amorphous InGaZnO₄ (cooled at 3 K/ps)", "defect": "an oxygen vacancy", "method": "Plane-wave PAW DFT in VASP 6.6.1, with the potentials In_d, Ga_d_GW, Zn, O and H, at 450 eV, in a periodic amorphous cell of about 72 metal atoms, made self-consistent at the one k-point (¼, ¼, ¼). Each run begins with a rough one in PBEsol, which in a charged cell gives a BRMIX warning, as it starts from neutral atoms. Every run is a single point at a structure that r²SCAN relaxed in our DFT code, in a cell that a learned potential had quenched. A defect's structure is a minimum from a search about one site. It needn't be the lowest there, nor its charge the stable one. The cell has one defect for about 100 O, and a uniform background cancels any charge. Its O are matched to the perfect film's by the least movement, which also names any vacant site, and a distance from the defect is from the nearest of that site and its H. The O K edge is the absorption of X-rays by one O's 1s electron, in the dipole approximation, as the mean of three polarisations. The cell is made self-consistent, without spin, with a whole 1s electron or half of one taken from that O and from the cell, in the meta-GGA r²SCAN or LAK. With that density held, the empty levels are found at four special k-points. A line's energy is its level, plus the cost in total energy of the whole hole in the same functional, plus one constant for each method, which puts crystalline ZnO's highest peak at 537.6 eV, the median of seven published spectra, which span 1.1 eV. Lines are Gaussians, 1 eV wide at half height, and there are no vibrations or excitations of a second electron. Everything is for 528 to 548 eV. The edge is where the cross-section first reaches 0.25 Mb, the mean energy is weighted by it, and a peak is a maximum that stands out by 3% of the highest. An initial-state shift is the depth of r²SCAN's 1s level with no hole, less the mean in the perfect cell. For that, the levels of the half of the atoms that lie furthest from the defect are aligned with the perfect cell's. The O is the hydroxyl's, or at a vacancy the one within 4 Å whose level the vacancy changes most, up or down. It's compared with the O at the same site of the perfect film. A film's spectrum would be the mean over all its O. The initial-state shifts aren't corrected for the charged defect's periodic images or background. In, Ga and Zn count as bonded to O within 2.65, 2.35 and 2.5 Å, and to H within 2.45, 2.2 and 2.25, and H to O within 1.3.", "film's_making": "The film is modelled by 8 cubic, periodic and stoichiometric cells of 168 atoms, with no surface and no hydrogen of their own. A learned potential cooled each from a melt, at 3 K/ps from 1,900 to 700 K, at no pressure. r²SCAN relaxed the cells to zero pressure, though a cube keeps a shear stress of about 1 GPa, and aged them: it put a vacancy (neutral, and +2) or a proton at each O, or a hydride beside each metal atom, relaxed, undid that and relaxed again, and kept any form that was over 0.04 eV lower with no O–O or metal–metal bond. A wider search can still find lower ones. A sputtered or ALD film isn't made so, and its structure may differ.", "known_errors": "At three sites in r²SCAN with a whole hole, a 3×3×3 mesh in place of the four k-points changed the cross-section by 1% on average, and moved the edge and peaks by at most 0.1 eV, though a faint peak can come or go. No larger cell was tried, and no second code has repeated a spectrum.", "lab_check": "Six measured peaks of crystalline β-Ga₂O₃, In₂O₃ and Mg(OH)₂ were compared with our nearest ones. On the scale that we had fixed beforehand, from the highest peaks of ZnO and MgO, r²SCAN's with a whole hole were 1.0 eV off on average, or 30% of the peaks' spacing, which misses our bar of 15%. That matched different peaks of MgO, so after seeing the spectra we set the scale here on ZnO alone. On it the miss is 0.5 eV (15%) with a whole hole in either functional, which is no fresh test. Half a hole does as well on the oxides, but gives no separate first peak in the hydroxide. The heights weren't checked, and we found no measured spectrum of a film like these or of a defect.", "series": "O K edges: oxygen vacancies in amorphous InGaZnO₄ (cooled at 3 K/ps)", "cell": {"name": "cell 1, site 140", "atoms_with_no_defect": "In24 Ga24 Zn24 O96", "side_Å": 12.86, "film's_density_g/cm³": 5.88}, "charge": "+2", "metals_about_the_vacant_site_in_the_perfect_film": "InGa2", "atoms_within_4_Å_of_the_defect_or_described_below,_by_their_numbers_in_this_cell,_xyz_in_Å": "the vacant site: 0.00 0.00 0.00; Ga 29: -1.76 -1.11 -1.27; O 74: 1.32 -0.93 -1.95; O 154: -0.59 -2.40 -0.64; Zn 60: 0.47 0.61 -2.58; Ga 41: 2.51 -0.84 -0.64; In 6: 0.36 0.91 2.58; Zn 52: 0.39 -2.47 1.20; O 87: -2.80 -0.25 0.02; O 162: 2.66 0.96 -0.16; O 111: 0.64 -1.12 2.66; O 163: -1.41 0.06 -2.65; O 113: -1.69 1.18 2.25; Zn 63: -2.58 1.67 0.33; O 138: 1.00 2.57 1.41; O 155: 2.24 -2.27 0.54; O 97: -1.43 3.04 -0.12; In 9: 1.74 2.85 -0.71; Zn 71: -2.80 -0.43 2.07; O 78: 0.58 2.50 -2.42; Zn 57: 0.78 -2.75 -2.29", "about_this_form": ["A wider search in r²SCAN has since found a lower form at this site and charge."], "O": "atom 154", "is": "the most changed O within 4 Å", "neighbours_(and_how_many_O_each_metal_has)": "Ga at 1.86 Å (4 O), Zn at 2.02 Å (4 O), Zn at 2.08 Å (4 O), Zn at 2.17 Å (4 O)", "from_the_defect_Å": 2.56, "in_the_perfect_film": "Ga at 1.88 Å (5 O), Zn at 1.97 Å (4 O), Zn at 2.12 Å (4 O), Zn at 2.13 Å (4 O)", "moved_from_there_Å": 0.17, "initial-state_shift_in_r²SCAN_eV": 0.63, "of_which_the_change_from_the_perfect_film_eV": 0.37, "absorption_in_the_perfect_film": {"cross-section_in_Mb_at_every_0.5_eV_from_528_eV": {"r²SCAN, whole hole": "0.00 0.00 0.00 0.00 0.00 0.00 0.02 0.07 0.16 0.27 0.46 0.88 1.36 1.42 1.12 0.88 0.80 0.77 0.76 0.81 0.80 0.69 0.56 0.48 0.50 0.51 0.47 0.40 0.35 0.35 0.39 0.40 0.36 0.33 0.36 0.37 0.36 0.37 0.38 0.38 0.40", "r²SCAN, half a hole": "0.00 0.00 0.00 0.00 0.00 0.02 0.05 0.10 0.16 0.25 0.40 0.71 1.14 1.35 1.28 1.11 0.96 0.92 0.98 1.07 1.05 0.91 0.70 0.64 0.68 0.68 0.59 0.48 0.46 0.48 0.49 0.44 0.41 0.43 0.44 0.42 0.42 0.42 0.41 0.44 0.47", "LAK, whole hole": "0.00 0.00 0.00 0.00 0.00 0.01 0.03 0.08 0.17 0.28 0.51 0.99 1.36 1.31 1.05 0.85 0.75 0.74 0.75 0.79 0.76 0.64 0.51 0.44 0.47 0.50 0.46 0.40 0.34 0.34 0.37 0.39 0.34 0.32 0.35 0.35 0.34 0.36 0.37 0.37 0.40"}, "peaks_in_eV_(and_Mb)": {"r²SCAN, whole hole": "534.3 (1.46), 537.7 (0.82), 543.4 (0.41)", "r²SCAN, half a hole": "534.5 (1.36), 537.6 (1.07), 540.2 (0.69)", "LAK, whole hole": "534.1 (1.39), 537.6 (0.79), 540.4 (0.50), 543.4 (0.39)"}, "edge_eV": {"r²SCAN, whole hole": 532.43, "r²SCAN, half a hole": 532.52, "LAK, whole hole": 532.39}, "mean_energy_eV": {"r²SCAN, whole hole": 538.5, "r²SCAN, half a hole": 538.78, "LAK, whole hole": 538.44}}, "absorption_with_the_defect": {"cross-section_in_Mb_at_every_0.5_eV_from_528_eV": {"r²SCAN, whole hole": "0.00 0.00 0.00 0.00 0.00 0.00 0.03 0.10 0.23 0.38 0.57 0.95 1.27 1.21 1.04 0.95 0.97 0.90 0.74 0.65 0.62 0.60 0.56 0.56 0.57 0.51 0.44 0.40 0.34 0.34 0.38 0.40 0.39 0.34 0.33 0.34 0.35 0.38 0.42 0.42 0.37", "r²SCAN, half a hole": "0.00 0.00 0.00 0.00 0.00 0.01 0.05 0.12 0.22 0.34 0.51 0.80 1.09 1.17 1.13 1.17 1.20 1.11 0.97 0.90 0.85 0.74 0.71 0.74 0.74 0.69 0.59 0.47 0.44 0.47 0.49 0.48 0.42 0.41 0.41 0.38 0.40 0.46 0.47 0.43 0.43", "LAK, whole hole": "0.00 0.00 0.00 0.00 0.00 0.01 0.05 0.13 0.27 0.41 0.65 1.03 1.21 1.09 0.98 0.95 0.96 0.84 0.70 0.62 0.59 0.57 0.53 0.53 0.54 0.49 0.44 0.39 0.34 0.33 0.37 0.39 0.38 0.33 0.32 0.33 0.34 0.38 0.42 0.40 0.36"}, "peaks_in_eV_(and_Mb)": {"r²SCAN, whole hole": "534.1 (1.29), 543.6 (0.40), 547.2 (0.43)", "r²SCAN, half a hole": "534.4 (1.17), 535.9 (1.21), 539.7 (0.75), 543.1 (0.50), 546.8 (0.48)", "LAK, whole hole": "534.0 (1.21), 543.6 (0.39), 547.1 (0.42)"}, "edge_eV": {"r²SCAN, whole hole": 532.05, "r²SCAN, half a hole": 532.12, "LAK, whole hole": 531.95}, "mean_energy_eV": {"r²SCAN, whole hole": 538.44, "r²SCAN, half a hole": 538.72, "LAK, whole hole": 538.37}}, "change_from_the_perfect_film_eV": {"edge": {"r²SCAN, whole hole": -0.39, "r²SCAN, half a hole": -0.4, "LAK, whole hole": -0.45}, "mean energy": {"r²SCAN, whole hole": -0.06, "r²SCAN, half a hole": -0.06, "LAK, whole hole": -0.07}}, "run_times": ["r²SCAN ground state, with core levels and field gradients, in VASP, 2 runs (167 to 168 atoms): 471 to 571 s each on 16 vCPUs (Intel Xeon).", "r²SCAN single point with a core hole, and its absorption at that density, in VASP, 2 runs (167 to 168 atoms): 2,110 to 2,208 s each on 16 vCPUs (AMD EPYC, Intel Xeon).", "r²SCAN single point with half a core hole, and its absorption at that density, in VASP, 2 runs (167 to 168 atoms): 1,417 to 2,039 s each on 16 vCPUs (AMD EPYC, Intel Xeon).", "LAK single point with a core hole, and its absorption at that density, in VASP, 2 runs (167 to 168 atoms): 2,461 to 2,629 s each on 16 vCPUs (AMD EPYC).", "LAK ground state, with core levels and field gradients, in VASP, 2 runs (167 to 168 atoms): 669 to 685 s each on 16 vCPUs (Intel Xeon)."]}